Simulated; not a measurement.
{"formula": "AgZn2GaO4", "space_group": "I-42m", "property": "point defect", "of": {"defect": "O vacancy"}, "method": {"name": "DD-RSH-CAM supercell at one k-point, with the atoms held where r²SCAN left them after a search in PBEsol, and corrected for its size", "program": "VASP 6.6.1, with our DFT code for the band gap and the permittivities, and pydefect 0.10.1 for the correction", "known_error": "Seven anion vacancies' levels were 0.2 eV from measured ones on average."}, "notes": ["Charges from +2 to 0 were calculated, in a supercell of 64 atoms whose images lie 9.7 Å apart. There, at one mean-value k-point, away from Γ, VASP relaxed seven defect structures with PBEsol, and then, with r²SCAN, the best at each charge that the defect held. A relaxation stops, often at its first step in the second functional, once it is predicted to gain under 4 meV more in the first or 8 meV in the second, and that gain is counted. One that runs out of steps may have up to 50 meV left. The size correction (after Kumagai and Oba) uses a static permittivity of 9.4 to 10.9 by axis.", "In our tests on nine oxides of Zn, Cd or main-group metals, DD-RSH-CAM's gap was always wider than the measured one, by 0.7 eV on average. So this gap may be too wide, and levels may lie nearer one edge or both than is given.", "The remaining notes are on the crystal's structure and ground state.", "r²SCAN puts Cu's and Ag's filled d levels too high, so such a compound's gap is typically 0.8 to 1.5 eV too narrow, and can close."], "caution": "Some of these results are doubtful; see the notes after them.", "structure": {"cell": {"a": 4.84, "c": 8.588}, "sites": [["Ag", "2a", 0, 0, 0], ["Zn", "4d", 0, 0.5, 0.25], ["Ga", "2b", 0, 0, 0.5], ["O", "8i", 0.2091, 0.2091, 0.3637]], "relaxed_in": "r²SCAN", "starting_structure": "a calculated one from the Alexandria database"}, "values": {"host_band_gap_eV": 2.71, "stable_charges": null, "transition_levels": [{"charges": "+2/0", "above_valence_band_eV": null, "below_conduction_band_eV": null}]}, "ground_state": {"method": "r²SCAN", "program": "our DFT code", "energy_above_hull_meV_per_atom": 79, "magnetic_order": "none"}, "notes_on_the_results": {"notes": ["VASP then ran DD-RSH-CAM on two of the defect's structures and on the perfect cell, with the atoms held. Those are the states that were stable in r²SCAN or might become so, and the hybrid hasn't tested any other charge. The valence-band top is the perfect cell's highest level, moved by r²SCAN's step from its k-point to the true top, and the gap of 2.7 eV is DD-RSH-CAM's by our DFT code. DD-RSH-CAM's share of exact exchange falls from 100% at short range to 20% at long range, which is the inverse of the crystal's electronic permittivity, and is half way between at 0.3 Å.", "As the Fermi level rises through the gap, the defect's charge seems to go from +2 to 0. (+2/0) isn't settled: at a charge of +1, not every starting structure settled in the search for a distortion that traps its electron. Whatever that state's energy, the charges +2 and 0 cross 1.75 eV above the valence-band top and 0.97 eV below the conduction-band bottom. The charge of 0 may not be stable at all, since the state at a charge of +1 may lie lower. No negative state was found to be stable in the gap.", "Counting from the valence-band top, the study from r²SCAN's energies, in HSE06's gap of 1.6 eV, has (+2/0) unsettled at 0.78 eV.", "At a charge of +2, its nearest Ga (at first 1.85 Å away) moves about 0.5 Å outwards, and its 2 nearest Zn (at first 1.99 Å away) move about 0.5 Å outwards. At a charge of 0, its nearest Ga (at first 1.85 Å away) moves about 0.2 Å inwards, and its 2 nearest Zn (at first 1.99 Å away) move by under 0.05 Å on average.", "At a charge of 0, DD-RSH-CAM leaves a force of 0.9 eV/Å, net of any in the perfect cell, on an atom, so that state might gain up to some tenths of an eV by relaxing.", "No run was made at a negative charge, since the search stops where PBEsol shows no level of the defect's own for more electrons, so such a state isn't ruled out. Not every starting structure settled in the search for a distortion that traps an electron at a charge of +2, so a lower state at a charge of +1 may have been missed."]}, "run_times": {"this_property": ["Our DFT code, r²SCAN DFPT permittivity and Born charges with their ground state (8 atoms, 432 k-points, 12×12×12 k-mesh for the density and further k-points of its own for the field's response): 97 s on 16 vCPUs (AMD EPYC).", "Our DFT code, RPA@r²SCAN dielectric matrix at one q-point with its ground state (8 atoms, 9 k-points, 903 empty bands, 150 eV screening cutoff): 13 s on 16 vCPUs (AMD EPYC).", "Our DFT code, DD-RSH-CAM single point (8 atoms, 6×6×6 k-mesh): 39 s on 16 vCPUs (AMD EPYC).", "Our DFT code, r²SCAN single point (8 atoms, 5×5×5 k-mesh): 4 s on 4 vCPUs (AMD EPYC 9R45).", "Our DFT code, HSE06 single point (8 atoms, 6×6×6 k-mesh): 22 s on 16 vCPUs (AMD EPYC).", "Our DFT code, r²SCAN single point with band energies (8 atoms, 6×6×6 k-mesh, bands at 4 k-points): 7 s on 4 vCPUs (AMD EPYC).", "Our DFT code, r²SCAN DFPT Γ-point phonons, permittivity and Born charges with their ground state (8 atoms, 432 k-points, 12×12×12 k-mesh for the density and further k-points of its own for the field's response): 2.1 min on 16 vCPUs (AMD EPYC).", "pydefect, finite-size charge corrections, 6 runs: 1 to 2 s each on 4 vCPUs, summing to 11 s.", "Its runs, timed or not, include those on the perfect crystal, and the semilocal search for the defect's structures."]}}